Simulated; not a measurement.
{"formula": "K2HgZn2H6", "space_group": "P-1", "property": "Bader charges", "method": {"name": "r²SCAN, with Bader's analysis of the density", "program": "our DFT code", "known_error": "In our tests on over 100 crystals, our DFT code's and VASP's mean charges of an element differed by 0.01 e in the median, and by about 0.3 e at most, in perchlorates, where our DFT code's match a calculation with all the electrons."}, "notes": ["A Bader charge is not an oxidation state: in a salt it's usually smaller, and in an alloy it also counts how the atoms share the space.", "Our own script averages the atoms' charges, and gives any maximum of the density on a bond between two like atoms of a non-metal or metalloid to those atoms.", "The values leave out spin–orbit coupling.", "The remaining notes are on the crystal's structure and ground state.", "The gap in r²SCAN is typically 20 to 30% too narrow, by our tests.", "With spin–orbit coupling a gap in r²SCAN is usually too narrow, so it needn't be nearer the real one than the gap without."], "structure": {"cell": {"a": 5.16, "b": 6.45, "c": 6.972, "alpha": 100.78, "beta": 103.69, "gamma": 106.96}, "sites": [["K", "2i", 0.4395, 0.7022, 0.2588], ["Hg", "1a", 0, 0, 0], ["Zn", "2i", 0.1739, 0.6394, 0.6653], ["H", "2i", 0.1784, 0.4218, 0.4621], ["H", "2i", 0.2054, 0.5369, 0.8576], ["H", "2i", 0.3809, 0.8659, 0.6492]], "relaxed_in": "r²SCAN", "starting_structure": "a calculated one from the Alexandria database"}, "values": {"mean_charges_e": {"K": 0.84, "Hg": -0.05, "Zn": 0.67, "H": -0.49}, "mean_basin_volumes_Å3": {"K": 22.7, "Hg": 46.1, "Zn": 16.9, "H": 12.8}}, "ground_state": {"method": "r²SCAN", "program": "our DFT code", "energy_above_hull_meV_per_atom": 47, "magnetic_order": "none"}, "notes_on_the_results": {"notes": ["The basins leave out 3% of the cell, where the density is under 0.001 electrons per bohr³."]}, "run_times": {"this_property": ["Our DFT code, r²SCAN single point with Bader charges (11 atoms, 210 k-points): 11 s on 16 vCPUs (Intel Xeon)."]}}